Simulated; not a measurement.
{"material": "amorphous Mg₀.₇Al₀.₃O₁.₁₅ on Ge", "family": "amorphous insulators on silicon, germanium and other cubic channels", "design": {"channel": "Ge", "host": "Mg", "guest": "Al", "share": 0.3, "nitrogen": 0}, "what": "one cell of amorphous Mg₀.₇Al₀.₃O₁.₁₅", "formula": "Al18Mg42O69", "method": "Quenched from the melt with the learned potential PET-MAD, which also gave the vibrations, and relaxed with its cell in r²SCAN (our DFT code). The gap with vibrations is from one snapshot, so its difference from the gap at rest is noisy. A gap is at Γ. It passes over one filled level for every 20 anions, and up to as many empty ones that are spread over fewer than ten atoms. The optical permittivity is from r²SCAN in VASP.", "check_against_measurements": {"summary": "This method failed its check, against internal photoemission from one group on 12 channels and photoemission from seven groups on silicon. Between channels, a change in the insulator's conduction edge over the channel's valence edge was 0.68 eV off (root mean square), where 0.5 was allowed and predicting no change gives 0.70. A change of insulator was 0.69 eV off for electrons, against 0.64, and 0.87 for holes, against 0.92. Without silica, both were about twice as far off as predicting no change. Against internal photoemission, the conduction edges of insulators other than silica lay 0.5 eV too low on silicon, on average, and 0.5 eV too high on germanium. Barriers for holes were 0.7 eV too high on average, and Al₂O₃'s and HfO₂'s on silicon 0.9 to 2.3 eV too high. Nine of the alloy channels weren't compared, SiGe among them. The channel's gap, which the barrier for electrons subtracts, is unchecked, as are the density, the permittivity and the bonds.", "properties": {}}, "caveats": ["By our own rule, a cell is partly crystallised if its cations' strongest Bragg peak is over half a perfect crystal's. Glassy ones have 0.15 to 0.4 of it, and some lie between.", "The hybrid's gaps of these glasses can miss those of real films by about 2 eV either way. Silica's is 9.9 eV against a measured 8.9 (Afanas'ev and Stesmans, 2000)."], "quench_ps": 13.8, "partly_crystallised": false, "density_g_cm3": 2.968, "optical_permittivity_zz": 2.8, "gap_ev": {"r2scan": 3.37, "hse06": 4.359, "dielectric_dependent_pbe0": 6.098, "dielectric_dependent_pbe0_with_vibrations": 5.795}, "cations": {"Al": {"anions_around": 4.056, "median_bond_angstrom": 1.763}, "Mg": {"anions_around": 4.976, "median_bond_angstrom": 2.058}}, "largest_force_left_ev_angstrom": 0.04, "structure_from_learned_potential": {"lattice_angstrom": [[11.357, 0.0, 0.0], [0.0, 11.357, 0.0], [0.0, 0.0, 11.357]], "sites_fractional": [["O", 0.1109, 0.0991, 0.7676], ["Mg", 0.0589, 0.3818, 0.8442], ["O", 0.0187, 0.5378, 0.5599], ["Mg", 0.021, 0.119, 0.9652], ["O", 0.1647, 0.9419, 0.5143], ["O", 0.9307, 0.971, 0.9451], ["O", 0.8591, 0.1746, 0.6313], ["O", 0.8681, 0.4004, 0.2134], ["Al", 0.7159, 0.7244, 0.3765], ["Mg", 0.1088, 0.922, 0.671], ["O", 0.2539, 0.6932, 0.2136], ["O", 0.9375, 0.2406, 0.8619], ["O", 0.6789, 0.418, 0.3551], ["O", 0.6768, 0.8491, 0.0535], ["Mg", 0.6898, 0.6464, 0.6091], ["O", 0.2402, 0.8909, 0.7921], ["Mg", 0.4254, 0.3894, 0.208], ["O", 0.4694, 0.4375, 0.8452], ["Al", 0.8984, 0.8714, 0.8299], ["Mg", 0.5251, 0.1041, 0.8497], ["Al", 0.9286, 0.3156, 0.1006], ["Mg", 0.3147, 0.8654, 0.2517], ["Mg", 0.3161, 0.3299, 0.5143], ["Mg", 0.4074, 0.7457, 0.5449], ["Mg", 0.9475, 0.6347, 0.424], ["Al", 0.0999, 0.7195, 0.2451], ["O", 0.6019, 0.6635, 0.8948], ["Al", 0.1809, 0.4096, 0.062], ["Mg", 0.7851, 0.6452, 0.8859], ["Al", 0.2214, 0.0246, 0.8608], ["O", 0.33, 0.6472, 0.7717], ["O", 0.8764, 0.9924, 0.4286], ["O", 0.9604, 0.7282, 0.8577], ["O", 0.6797, 0.0464, 0.1721], ["Al", 0.0491, 0.3915, 0.5317], ["O", 0.34, 0.1218, 0.842], ["O", 0.4461, 0.9251, 0.5773], ["O", 0.0641, 0.3078, 0.6692], ["O", 0.1096, 0.1279, 0.3537], ["Al", 0.6276, 0.8182, 0.9086], ["Mg", 0.1214, 0.2943, 0.3003], ["O", 0.2597, 0.5347, 0.0153], ["O", 0.1032, 0.7393, 0.6534], ["O", 0.687, 0.9486, 0.6238], ["Mg", 0.5338, 0.6245, 0.0459], ["Mg", 0.9394, 0.5525, 0.1768], ["Mg", 0.1572, 0.7728, 0.4963], ["Mg", 0.1673, 0.7295, 0.8086], ["O", 0.5948, 0.6443, 0.4395], ["Mg", 0.0433, 0.6232, 0.968], ["O", 0.3094, 0.1493, 0.1435], ["O", 0.5226, 0.9087, 0.8312], ["O", 0.5814, 0.6627, 0.2042], ["O", 0.339, 0.0312, 0.3573], ["Mg", 0.4953, 0.9308, 0.4065], ["O", 0.4836, 0.3169, 0.5003], ["Mg", 0.2371, 0.5345, 0.347], ["O", 0.0375, 0.7745, 0.3776], ["O", 0.3046, 0.3905, 0.6793], ["Mg", 0.8012, 0.9946, 0.0594], ["Mg", 0.2063, 0.5719, 0.6398], ["O", 0.7021, 0.3568, 0.8677], ["Mg", 0.5031, 0.5943, 0.7643], ["Al", 0.5639, 0.3742, 0.9469], ["Mg", 0.3782, 0.8024, 0.8561], ["O", 0.8101, 0.5751, 0.7273], ["O", 0.8164, 0.6442, 0.2874], ["Mg", 0.0548, 0.8753, 0.0561], ["O", 0.5951, 0.4875, 0.6388], ["Al", 0.8156, 0.3471, 0.3481], ["O", 0.8014, 0.2345, 0.0554], ["O", 0.5447, 0.7299, 0.6606], ["O", 0.2407, 0.3833, 0.2011], ["O", 0.4621, 0.9547, 0.1937], ["O", 0.6599, 0.8622, 0.3225], ["O", 0.9455, 0.3291, 0.4344], ["O", 0.8029, 0.5974, 0.0546], ["O", 0.0056, 0.7047, 0.1203], ["Mg", 0.9739, 0.6288, 0.7032], ["O", 0.2112, 0.3249, 0.9304], ["O", 0.9409, 0.932, 0.6966], ["O", 0.5597, 0.4482, 0.0853], ["Mg", 0.7108, 0.103, 0.6852], ["Al", 0.6067, 0.908, 0.1791], ["Mg", 0.7275, 0.0328, 0.3467], ["O", 0.8062, 0.7297, 0.5066], ["Al", 0.2198, 0.0674, 0.4507], ["O", 0.2724, 0.6422, 0.4982], ["O", 0.5199, 0.2278, 0.9834], ["O", 0.2864, 0.1633, 0.5578], ["O", 0.4203, 0.5125, 0.333], ["Mg", 0.2965, 0.479, 0.8461], ["Mg", 0.554, 0.4727, 0.4632], ["Al", 0.485, 0.6543, 0.3224], ["O", 0.1771, 0.3857, 0.4409], ["Mg", 0.8313, 0.7535, 0.1387], ["O", 0.0678, 0.5673, 0.2962], ["Al", 0.5603, 0.8836, 0.6731], ["Al", 0.4173, 0.102, 0.24], ["Al", 0.9834, 0.1798, 0.7189], ["O", 0.0221, 0.4381, 0.0358], ["O", 0.7112, 0.1003, 0.8638], ["O", 0.4155, 0.7835, 0.37], ["Mg", 0.6325, 0.201, 0.1234], ["Al", 0.7817, 0.2284, 0.9028], ["Mg", 0.8382, 0.8949, 0.5636], ["O", 0.1072, 0.5427, 0.8075], ["Mg", 0.3386, 0.21, 0.9896], ["O", 0.1572, 0.0256, 0.9994], ["O", 0.1694, 0.7526, 0.9767], ["Mg", 0.907, 0.1556, 0.4604], ["Mg", 0.7328, 0.4296, 0.7189], ["O", 0.5499, 0.1801, 0.6946], ["Al", 0.2769, 0.6818, 0.0594], ["Mg", 0.9954, 0.9334, 0.3197], ["O", 0.5059, 0.2344, 0.2394], ["O", 0.4104, 0.7412, 0.0161], ["Mg", 0.4615, 0.1109, 0.5586], ["Mg", 0.2398, 0.2252, 0.7182], ["O", 0.7555, 0.8186, 0.8296], ["O", 0.7694, 0.2026, 0.3566], ["Mg", 0.6992, 0.5253, 0.1939], ["Mg", 0.5969, 0.2455, 0.3871], ["Mg", 0.1592, 0.0771, 0.1735], ["O", 0.9011, 0.9112, 0.1721], ["O", 0.0408, 0.214, 0.125], ["O", 0.1447, 0.9008, 0.2132], ["Mg", 0.4871, 0.3483, 0.6816], ["O", 0.5698, 0.0812, 0.4214]]}, "structure_after_r2scan": {"lattice_angstrom": [[11.161, 0.126, -0.009], [0.126, 11.391, -0.008], [-0.009, -0.008, 11.488]], "sites_fractional": [["O", 0.1138, 0.1012, 0.7544], ["Mg", 0.056, 0.3843, 0.8439], ["O", 0.9957, 0.5402, 0.555], ["Mg", 0.0353, 0.1268, 0.961], ["O", 0.1641, 0.9415, 0.5072], ["O", 0.9611, 0.9745, 0.9424], ["O", 0.8697, 0.1623, 0.621], ["O", 0.8577, 0.3973, 0.2128], ["Al", 0.6944, 0.7154, 0.3639], ["Mg", 0.1102, 0.9197, 0.663], ["O", 0.2504, 0.6917, 0.2141], ["O", 0.9379, 0.2428, 0.856], ["O", 0.6818, 0.4166, 0.368], ["O", 0.6463, 0.8213, 0.0677], ["Mg", 0.6851, 0.6504, 0.6068], ["O", 0.2394, 0.8918, 0.789], ["Mg", 0.4198, 0.3807, 0.2046], ["O", 0.4691, 0.4397, 0.8485], ["Al", 0.9124, 0.8739, 0.8343], ["Mg", 0.5302, 0.111, 0.8468], ["Al", 0.9215, 0.315, 0.0996], ["Mg", 0.305, 0.8759, 0.2484], ["Mg", 0.3186, 0.33, 0.5177], ["Mg", 0.422, 0.7435, 0.5373], ["Mg", 0.9352, 0.6357, 0.4205], ["Al", 0.0948, 0.6891, 0.2441], ["O", 0.6113, 0.6687, 0.8884], ["Al", 0.1716, 0.4031, 0.066], ["Mg", 0.794, 0.6551, 0.8923], ["Al", 0.2306, 0.0317, 0.8438], ["O", 0.3281, 0.6454, 0.7814], ["O", 0.8788, 0.9832, 0.4203], ["O", 0.972, 0.7279, 0.8588], ["O", 0.6835, 0.0394, 0.1563], ["Al", 0.044, 0.3981, 0.534], ["O", 0.348, 0.1298, 0.8242], ["O", 0.4475, 0.9271, 0.5735], ["O", 0.0619, 0.317, 0.67], ["O", 0.1027, 0.1414, 0.3641], ["Al", 0.6229, 0.8204, 0.9153], ["Mg", 0.1095, 0.3093, 0.3131], ["O", 0.2348, 0.5362, 0.0174], ["O", 0.1131, 0.7337, 0.6468], ["O", 0.6896, 0.9384, 0.6407], ["Mg", 0.5733, 0.6389, 0.0563], ["Mg", 0.9275, 0.5469, 0.1691], ["Mg", 0.1651, 0.7697, 0.4893], ["Mg", 0.1636, 0.7336, 0.8072], ["O", 0.5723, 0.6483, 0.4493], ["Mg", 0.0631, 0.6179, 0.9675], ["O", 0.3098, 0.1759, 0.1539], ["O", 0.5177, 0.909, 0.836], ["O", 0.5869, 0.6513, 0.229], ["O", 0.3366, 0.0393, 0.356], ["Mg", 0.4914, 0.9341, 0.4048], ["O", 0.4877, 0.3158, 0.5049], ["Mg", 0.2365, 0.5227, 0.35], ["O", 0.0444, 0.7653, 0.3673], ["O", 0.3078, 0.3938, 0.6799], ["Mg", 0.8027, 0.9822, 0.0337], ["Mg", 0.2259, 0.5748, 0.6451], ["O", 0.6997, 0.3572, 0.8678], ["Mg", 0.503, 0.5967, 0.7715], ["Al", 0.5605, 0.3743, 0.9522], ["Mg", 0.37, 0.798, 0.8719], ["O", 0.8092, 0.5902, 0.7326], ["O", 0.8138, 0.6405, 0.2857], ["Mg", 0.0548, 0.8684, 0.0609], ["O", 0.5955, 0.4907, 0.6419], ["Al", 0.8183, 0.3422, 0.3501], ["O", 0.7973, 0.2372, 0.0519], ["O", 0.5409, 0.7323, 0.6681], ["O", 0.2297, 0.3906, 0.2068], ["O", 0.4531, 0.9657, 0.1878], ["O", 0.6515, 0.8634, 0.3184], ["O", 0.9512, 0.3283, 0.431], ["O", 0.7835, 0.5972, 0.058], ["O", 0.0073, 0.6925, 0.1166], ["Mg", 0.9772, 0.6311, 0.6996], ["O", 0.2071, 0.3253, 0.9322], ["O", 0.9394, 0.9136, 0.6929], ["O", 0.5603, 0.4462, 0.0899], ["Mg", 0.7216, 0.0958, 0.6865], ["Al", 0.5989, 0.9132, 0.178], ["Mg", 0.7304, 0.0301, 0.3378], ["O", 0.7914, 0.7288, 0.4949], ["Al", 0.2172, 0.0715, 0.4517], ["O", 0.2854, 0.6361, 0.4971], ["O", 0.5181, 0.227, 0.9836], ["O", 0.2871, 0.1651, 0.5567], ["O", 0.4163, 0.504, 0.3299], ["Mg", 0.2933, 0.4781, 0.8516], ["Mg", 0.5496, 0.4727, 0.4683], ["Al", 0.466, 0.6504, 0.3249], ["O", 0.1776, 0.3921, 0.4505], ["Mg", 0.8182, 0.7485, 0.1404], ["O", 0.059, 0.5484, 0.2954], ["Al", 0.5529, 0.8848, 0.6787], ["Al", 0.4163, 0.111, 0.2427], ["Al", 0.9863, 0.1879, 0.7134], ["O", 0.0103, 0.4351, 0.0336], ["O", 0.7205, 0.0977, 0.8654], ["O", 0.4051, 0.7899, 0.3639], ["Mg", 0.6338, 0.1977, 0.1207], ["Al", 0.7824, 0.2295, 0.9016], ["Mg", 0.8342, 0.8893, 0.5562], ["O", 0.1082, 0.5406, 0.8047], ["Mg", 0.3248, 0.1929, 0.9874], ["O", 0.1925, 0.0608, 0.9873], ["O", 0.1824, 0.7603, 0.9767], ["Mg", 0.9247, 0.1451, 0.4493], ["Mg", 0.7324, 0.4459, 0.7322], ["O", 0.5607, 0.1795, 0.6926], ["Al", 0.2814, 0.6758, 0.0631], ["Mg", 0.9916, 0.9211, 0.3046], ["O", 0.5146, 0.2341, 0.2433], ["O", 0.4196, 0.7237, 0.0231], ["Mg", 0.4675, 0.1133, 0.5598], ["Mg", 0.2426, 0.2308, 0.7132], ["O", 0.7716, 0.8443, 0.8883], ["O", 0.777, 0.1975, 0.3503], ["Mg", 0.6937, 0.5075, 0.2067], ["Mg", 0.6022, 0.244, 0.3913], ["Mg", 0.161, 0.0949, 0.1743], ["O", 0.8947, 0.8989, 0.1577], ["O", 0.0399, 0.2167, 0.1199], ["O", 0.1414, 0.9267, 0.2026], ["Mg", 0.4932, 0.3488, 0.6856], ["O", 0.5747, 0.0795, 0.4214]]}, "run_times": ["r²SCAN and HSE06 on the channel's crystal in our DFT code (8 atoms): 44 s on 16 vCPUs (Intel Xeon).", "melt, quench and vibrations of the glass with PET-MAD, 6 runs (129 atoms): 3,215 to 3,412 s each on 4 vCPUs (AMD EPYC).", "r²SCAN relaxation of the glass in our DFT code, 6 runs (129 atoms): 93 to 545 s each on 16 vCPUs (AMD EPYC, Intel Xeon).", "levels of the glass in our DFT code, once with HSE06 and twice with dielectric-dependent PBE0, 6 runs (129 atoms): 276 to 616 s each on 16 vCPUs (AMD EPYC, Intel Xeon).", "melt and quench of the insulator on the channel with PET-MAD, 10 runs (261 atoms): 634 to 2,648 s each on 16 vCPUs (AMD EPYC, Intel Xeon).", "r²SCAN relaxation of the stack in our DFT code, 10 runs (261 atoms): 239 to 465 s each on 16 vCPUs (AMD EPYC, Intel Xeon)."]}